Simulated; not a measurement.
{"formula": "Sr2RhAgC", "space_group": "P4/mmm", "property": "band gap", "method": {"name": "HSE06, without phonons or spin–orbit coupling", "program": "dft", "known_error": "In our tests HSE06 closed several narrow gaps, of up to 0.3 eV, and an optical one of 0.75 eV. A zero can also be false where the real crystal has a lower symmetry."}, "values": {"band_gap_eV": 0.0}, "structure": {"cell": {"a": 5.51, "c": 3.854}, "sites": [["Sr", "2e", 0, 0.5, 0.5], ["Rh", "1a", 0, 0, 0], ["Ag", "1c", 0.5, 0.5, 0], ["C", "1b", 0, 0, 0.5]], "relaxed_in": "r²SCAN", "starting_structure": "a calculated one from the Alexandria database"}, "ground_state": {"method": "r²SCAN", "program": "dft", "energy_above_hull_meV_per_atom": 81, "band_gap_eV": 0.0, "magnetic_order": "none"}, "run_times": {"this_property": ["HSE06 single point with band energies (5 atoms, 175 k-points, bands at 11 k-points): 13 s on 16 vCPUs (AMD EPYC)."]}}